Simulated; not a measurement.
{"material": "amorphous Si₅₀K₃₀Zn₂₀ oxide", "nominal_atomic_percent": {"K": 12.77, "O": 57.45, "Si": 21.28, "Zn": 8.51}, "how_its_cells_were_made": "The learned potential PET-MAD-S 1.6 cooled 6 melts of about 100 atoms (starting temperature 3600 to 4300 K) at 79 to 94 K/ps, with its pressure corrected to DFT's, to 45% of their starting temperature, and then to 300 K in a few ps. VASP, in r²SCAN+rVV10 without spin, then relaxed each glass's atoms and volume at 0 K. Springs kept the hot anions from pairing. So fast a quench leaves more disorder than a real glass has, and the composition may really crystallise or unmix.", "cell": "Number 5 of 6. One cell's values scatter about the glass's.", "atoms_in_the_cell": {"K": 12, "O": 57, "Si": 21, "Zn": 9}, "structure": {"method": "A learned potential's quench, last relaxed in r²SCAN+rVV10 by our DFT code.", "cubic_cell_side_angstrom": 11.569, "positions_angstrom": {"K": [[2.15, 6.01, 7.67], [8.48, 10.5, 10.49], [3.61, 2.74, 11.27], [10.21, 2.71, 9.04], [8.67, 6.06, 8.5], [4.08, 7.51, 4.61], [8.48, 9.25, 3.4], [3.27, 6.88, 1.25], [10.13, 4.28, 0.78], [2.27, 1.96, 3.92], [2.74, 10.89, 7.01], [9.23, 4.38, 4.24]], "O": [[8.01, 8.51, 0.63], [3.76, 6.54, 10.12], [10.54, 2.27, 6.5], [3.06, 9.61, 1.69], [1.15, 2.04, 9.9], [9.63, 6.64, 11.09], [9.81, 0.97, 4.26], [8.22, 6.13, 1.79], [7.76, 3.33, 1.91], [11.54, 9.24, 7.65], [0.66, 0.01, 3.49], [11.36, 5.7, 2.95], [6.52, 1.25, 4.55], [0.87, 11.01, 9.36], [5.24, 3.44, 6.48], [8.27, 1.14, 6.45], [8.36, 3.98, 10.26], [5.92, 8.67, 2.26], [4.1, 8.23, 7.64], [4.94, 4.86, 1.83], [2.08, 9.41, 4.86], [10.43, 11.19, 6.38], [10.82, 0.65, 11.04], [8.53, 1.23, 0.47], [3.04, 4.83, 3.64], [10.15, 7.84, 1.84], [7.53, 4.96, 6.28], [5.05, 5.99, 6.68], [6.32, 1.07, 1.94], [6.37, 2.48, 11.31], [6.51, 2.84, 8.73], [1.31, 8.27, 9.6], [0.81, 8.17, 3.08], [1.82, 0.27, 0.2], [5.86, 7.15, 0.04], [8.95, 9.1, 6.86], [1.33, 6.86, 5.35], [6.11, 6.99, 8.96], [6.98, 10.02, 8.46], [4.67, 2.7, 3.3], [1.59, 1.72, 6.46], [0.44, 3.61, 4.87], [6.96, 10.55, 5.83], [4.4, 0.09, 3.42], [10.59, 9.24, 10.17], [10.97, 8.83, 5.18], [3.93, 2.35, 8.59], [10.81, 1.83, 1.94], [0.78, 6.87, 0.76], [5.91, 9.87, 11.46], [6.57, 8.1, 6.63], [5.63, 4.94, 4.37], [10.02, 11.15, 1.95], [3.65, 10.12, 9.79], [5.78, 4.79, 10.4], [0.74, 3.88, 7.61], [5.67, 0.96, 7.08]], "Si": [[6.01, 4.8, 5.98], [0.93, 8.28, 4.74], [5.34, 6.35, 10.27], [6.38, 8.57, 0.7], [5.27, 2.43, 7.75], [6.81, 0.6, 5.99], [10.46, 9.59, 6.51], [10.83, 0.56, 3.06], [9.78, 1.01, 5.88], [4.52, 4.35, 3.3], [10.04, 0.83, 0.86], [8.97, 7.2, 0.87], [0.86, 0.61, 10.54], [5.42, 7.34, 7.51], [6.86, 3.56, 10.14], [7.35, 9.47, 7.01], [7.25, 2.09, 1.06], [11.57, 7.07, 2.15], [5.46, 1.29, 3.31], [0.51, 2.93, 6.32], [0.28, 9.49, 9.23]], "Zn": [[1.84, 10.18, 3.01], [6.78, 5.01, 1.64], [1.2, 5.23, 4.23], [2.06, 2.44, 8.26], [11.33, 7.6, 10.93], [4.76, 10.15, 2.37], [3.21, 8.28, 9.41], [5.48, 10.03, 9.57], [3.03, 10.38, 11.54]]}}, "density": {"method": "The volume that VASP's r²SCAN+rVV10 gave after the learned potential's quench.", "known_error": "It was 4% from the measured density (root mean square) in 45 oxide glasses and dense films.", "g_per_cm3": 2.74}, "thermal_conductivity": {"method": "Calculated by the harmonic theory of Allen and Feldman, in r²SCAN+rVV10 without spin, by our plane-wave PAW DFT code. That relaxed the cell's atoms again at its volume, to 0.003 eV/Å, and found its force constants by perturbation theory, at 500 eV and Γ. They were interpolated to 4×4×4 wavevectors, with the long-ranged forces of the Born charges. A mode's diffusivity sums its couplings to the others by the heat flux, and we gave that sum's delta function a Gaussian's standard deviation of 1.2 meV, which is four spacings of the lower half of the modes. The modes have Bose–Einstein statistics, and the structure is frozen at every temperature. Anharmonicity, the long free paths of sound waves, any electrons' heat and a film's interfaces are left out.", "known_error": "It usually reads low, and it failed its check on films. For about 55 bulk oxide glasses at room temperature, it gave a median 0.8 of the measured value, and 0.65 to 1.1 for eight in ten. About a quarter of those were measured as diffusivities, which we multiplied by our own heat capacities. For 19 oxide and nitride films the median was 0.8 too, but that range was 0.5 to 1.6, and it predicted the changes between one laboratory's films no better than assuming none. In–Zn and In–Ga–Zn oxides read 0.45 to 0.75, and no oxide of Hf or Zr could be checked. Other temperatures are nearly unchecked, and the cold values can be much lower still, as Si₃N₄'s was at 100 K.", "at_300_k_w_per_m_k": 0.627, "along_x_y_and_z_at_300_k_w_per_m_k": [0.61, 0.566, 0.706], "by_temperature_w_per_m_k": {"100 K": 0.398, "150 K": 0.493, "200 K": 0.553, "250 K": 0.596, "300 K": 0.627, "400 K": 0.672, "500 K": 0.701, "600 K": 0.719}}, "dielectric_response": {"method": "Perturbation theory in r²SCAN+rVV10 by our DFT code, on a shifted 2×2×2 mesh, with the ions' part from the harmonic modes at Γ. One soft mode can dominate that part in a cell.", "known_error": "These weren't themselves checked against measurements. In 356 oxide cells both constants were a median 2% above those of a method in VASP, whose static constant erred by about 25% against measured oxides. That one was 1.6 to 1.8 times too high for five of nine films with much La or Zr, and only 0.4 to 0.6 of the four highest measured constants, those of Nb₂O₅, SrTa₂O₆, LaLuO₃ and a bismuth borate.", "electronic_dielectric_constant": 2.38, "static_dielectric_constant": 6.58, "mean_born_charges_e": {"K": 1.18, "O": -1.65, "Si": 3.02, "Zn": 1.82}}, "run_times": ["r²SCAN+rVV10 relaxation, perturbation theory with a field and Allen–Feldman sums in our DFT code (99 atoms): 415 s on 16 vCPUs (AMD EPYC)."]}